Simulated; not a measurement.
{"formula": "MgSnGeO5", "space_group": "C2/c", "property": "Bader charges", "method": {"name": "r²SCAN, with Bader's analysis of the density", "program": "our DFT code", "known_error": "In our tests on over 100 crystals, our DFT code's and VASP's mean charges of an element differed by 0.01 e in the median, and by about 0.3 e at most, in perchlorates, where our DFT code's match a calculation with all the electrons."}, "notes": ["A Bader charge is not an oxidation state: in a salt it's usually smaller, and in an alloy it also counts how the atoms share the space.", "Our own script averages the atoms' charges, and gives any maximum of the density on a bond between two like atoms of a non-metal or metalloid to those atoms.", "The values leave out spin–orbit coupling.", "The remaining notes are on the crystal's structure and ground state.", "The gap in r²SCAN is typically 20 to 30% too narrow, by our tests."], "values": {"mean_charges_e": {"Mg": 1.79, "Sn": 2.62, "Ge": 2.46, "O": -1.37}, "mean_basin_volumes_Å3": {"Mg": 5.7, "Sn": 9.7, "Ge": 7.7, "O": 14.4}}, "structure": {"cell": {"a": 6.518, "b": 8.742, "c": 7.263, "beta": 113.24}, "sites": [["Mg", "4e", 0, 0.3329, 0.25], ["Sn", "4a", 0, 0, 0], ["Ge", "4e", 0, 0.6787, 0.25], ["O", "4e", 0, 0.1021, 0.25], ["O", "8f", 0.1407, 0.2026, 0.644], ["O", "8f", 0.1679, 0.4517, 0.9278]], "relaxed_in": "r²SCAN", "starting_structure": "a calculated one from the Alexandria database"}, "ground_state": {"method": "r²SCAN", "program": "our DFT code", "energy_above_hull_meV_per_atom": 105, "magnetic_order": "none"}, "run_times": {"this_property": ["Our DFT code, r²SCAN single point with Bader charges (16 atoms, 245 k-points): 10 s on 16 vCPUs (AMD EPYC)."]}}